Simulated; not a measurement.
{"formula": "AgNi2CoF8", "space_group": "Cmmm", "property": "magnetic ordering temperature, exchange couplings and magnons", "method": {"name": "r²SCAN+U (U = 2.4 eV on Ni and 2.3 eV on Co) fit to collinear orders' energies, with a classical Monte Carlo", "program": "The DFT code and UppASD 6.0.2", "known_error": "On oxides and fluorides with a U it was mostly too low, and came within a quarter of the measured ordering temperature for 7 of 9 in our first test but only 1 of 11 in a second, where it gave 0.1 to 2 times the measured one, and it was far too high for a ferromagnetic iodide."}, "notes": ["The couplings are from the energies of collinear orders, with the relaxed crystal held. 28 runs were made, in cells of up to 24 atoms. The k-meshes have 128 to 256 points.", "The Curie–Weiss temperature is much rougher than an ordering temperature, and can have the wrong sign where couplings compete.", "With a U the couplings and magnons may still be too strong. Classical spins order too low, which can hide that in the temperature.", "The remaining notes are on the crystal's structure and ground state.", "r²SCAN+U can choose the wrong magnetic order, or give one to a crystal that really has none."], "caution": "Some of these results are doubtful; see the notes after them.", "structure": {"cell": {"a": 6.67, "b": 6.694, "c": 6.491}, "sites": [["Ag", "2a", 0, 0, 0], ["Ni", "4l", 0, 0.5, 0.2586], ["Co", "2d", 0, 0, 0.5], ["F", "4g", 0.3169, 0, 0], ["F", "4h", 0.3048, 0, 0.5], ["F", "8n", 0, 0.2067, 0.2769]], "relaxed_in": "r²SCAN+U (U = 2.4 eV on Ni and 2.3 eV on Co)", "starting_structure": "a calculated one from the Alexandria database"}, "values": {"curie_temperature_K": null}, "ground_state": {"method": "r²SCAN+U", "program": "dft", "energy_above_hull_meV_per_atom": 36, "magnetic_order": "ferrimagnetic"}, "notes_on_the_results": {"notes": ["The fit is too poor for any of the figures below to be given as a value. Such a misfit comes from couplings of more than two spins, from orbitals that are filled differently in different orders, or from longer couplings than could be fitted.", "They are fitted to E = −Σ J e·e over pairs of unit vectors, so a positive J favours parallel spins. There are 7 couplings, out to 5.7 Å, which take in those of longer bonds. Of the couplings, 5 are too small to tell from none, and taken as none. The fit misses the energies by 7.3 meV per spin, where those energies span 51 meV per spin. The spins are Ni 1.4 and Co 3.5 μB, by the orders' net moments. In this method it is a metal, whose couplings can reach much further than these cells show, so the fit is rougher than an insulator's.", "The chief couplings in meV, each with the first atom's number of such neighbours and how their spins lie: Ni–Co −8.5 (2 at 3.69 Å, opposed), −6.4 (2 at 3.69 Å, opposed).", "All of one atom's couplings add up to: Ni +29.8, Co +59.6 meV. In such a sum each counts as positive where it favours this order. In the model, parallel spins lie 40 meV per spin above this order, with the structure held.", "In the model this order is stable against every small turn, so no spiral, canting or other order lies lower.", "In a classical Monte Carlo (UppASD) it orders at 81 K, against 163 K in mean field. In one direction its order has next to no stiffness, since its layers or chains are hardly coupled or since couplings cancel, and a lone layer or chain of such spins never quite orders. So the Monte Carlo's figure is only an estimate: the temperature at which the order spreads across the finite sample that was simulated, or across one of its layers. Whether and where the real crystal orders would depend on its anisotropy and on quantum fluctuations, which are left out. The Curie–Weiss temperature is −139 K. In a ferrimagnet the Curie–Weiss temperature describes only the susceptibility far above the transition, and says little about the transition itself.", "Magnons, by UppASD's linear spin-wave theory without anisotropy: their band is 43 meV wide, and no stiffness is given for the long waves, since it would rest on the net moment, and these spins don't add up to the crystal's. The higher magnons would be broadened by the electrons' spin flips.", "With the same couplings, quantum spins that all had one S would have mean-field and Curie–Weiss temperatures (S + 1)/S times as large as these classical ones. But the model's moments differ in size, and if the real spins do too, no such factor holds.", "The remaining notes are on the crystal's structure and ground state.", "The crystal has moments on Ag, which has no U, and in our tests on such compounds so narrow a gap in r²SCAN+U was typically a seventh of HSE06's."]}, "run_times": {"this_property": ["r²SCAN+U single point, 3 runs (12 atoms, 256 k-points, spin-polarised): 24 to 52 s each on 4 vCPUs (AMD EPYC), summing to 1.9 min.", "r²SCAN+U single point, 25 runs (24 atoms, spin-polarised): from 18 s to 98 s (both of those: 128 k-points) on 16 vCPUs (AMD EPYC), summing to 15 min.", "UppASD, classical Heisenberg Monte Carlo temperature scan with the model's ground state and spin waves (3 spins and 8 couplings per cell, supercells of some thousands of spins): 38 s on 16 vCPUs (AMD EPYC).", "Together these used 4.4 vCPU-hours."]}}